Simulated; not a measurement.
{"formula": "Ca2Bi2O5", "space_group": "P-1", "property": "infrared spectrum", "method": {"name": "r²SCAN, from the harmonic vibrations at Γ and the Born charges", "program": "dft", "known_error": "In our tests of r²SCAN on 200 measured infrared and Raman lines of 41 crystals, half of the frequencies were within 1.6% and nine in ten within 7%, soft ones worst, but no intensity was compared with a measurement."}, "notes": ["By symmetry, the optical modes are 81Ag, seen in Raman spectra alone; and 78Au, seen in infrared spectra alone.", "Only a few kinds of bond are examined in naming a mode's motion, so it may also stretch others.", "The lines are at their harmonic, transverse frequencies. Stability away from Γ wasn't calculated. Intensities are areas, averaged over directions and for a mole of the formula as it's written. A relative one has the largest as 100, and is null where symmetry forbids the line. Only the main shares of the kinetic energy are given.", "The values leave out spin–orbit coupling."], "caution": "The crystal's structure or ground state is in some doubt; see the notes after the results.", "structure": {"cell": {"a": 10.112, "b": 10.165, "c": 10.524, "alpha": 107.45, "beta": 116.87, "gamma": 93.32}, "sites": [["Ca", "2i", 0.0232, 0.4407, 0.3368], ["Ca", "2i", 0.071, 0.6709, 0.161], ["Ca", "2i", 0.1552, 0.9101, 0.9771], ["Ca", "2i", 0.2992, 0.2841, 0.1855], ["Ca", "2i", 0.3947, 0.653, 0.4848], ["Ca", "2i", 0.3993, 0.8426, 0.8538], ["Bi", "2i", 0.0727, 0.8116, 0.5341], ["Bi", "2i", 0.189, 0.0734, 0.3326], ["Bi", "2i", 0.2507, 0.1655, 0.8215], ["Bi", "2i", 0.2926, 0.5572, 0.0138], ["Bi", "2i", 0.3484, 0.4248, 0.6478], ["Bi", "2i", 0.4793, 0.9305, 0.3051], ["O", "2i", 0.0248, 0.0636, 0.7223], ["O", "2i", 0.0722, 0.5858, 0.9231], ["O", "2i", 0.1029, 0.1203, 0.1382], ["O", "2i", 0.12, 0.4239, 0.5786], ["O", "2i", 0.1362, 0.769, 0.7366], ["O", "2i", 0.152, 0.6708, 0.4081], ["O", "2i", 0.1949, 0.3403, 0.9668], ["O", "2i", 0.2228, 0.8829, 0.22], ["O", "2i", 0.3015, 0.959, 0.6773], ["O", "2i", 0.3254, 0.4049, 0.4339], ["O", "2i", 0.3315, 0.0897, 0.9968], ["O", "2i", 0.3251, 0.606, 0.232], ["O", "2i", 0.3991, 0.8324, 0.0724], ["O", "2i", 0.4286, 0.1331, 0.3409], ["O", "2i", 0.441, 0.638, 0.7257]], "relaxed_in": "r²SCAN", "starting_structure": "a calculated one from the Materials Project"}, "values": {"infrared_active_lines": 78, "strongest_line_cm-1": 494, "its_intensity_km_per_mol": 495, "total_intensity_km_per_mol": 6990, "highest_polar_longitudinal_frequency_cm-1": 659, "lines": [{"frequency_cm-1": 39, "symmetry": "Au", "relative_intensity": 4, "raman_active": false, "kinetic_energy": "Bi 70%, O 19%"}, {"frequency_cm-1": 43, "symmetry": "Ag", "relative_intensity": null, "raman_active": true, "kinetic_energy": "Bi 67%, O 22%"}, {"frequency_cm-1": 50, "symmetry": "Au", "relative_intensity": 0, "raman_active": false, "kinetic_energy": "Bi 64%, O 18%, Ca 18%"}, {"frequency_cm-1": 52, "symmetry": "Ag", "relative_intensity": null, "raman_active": true, "kinetic_energy": "Bi 82%"}, {"frequency_cm-1": 53, "symmetry": "Ag", "relative_intensity": null, "raman_active": true, "kinetic_energy": "Bi 84%"}, {"frequency_cm-1": 55, "symmetry": "Au", "relative_intensity": 0, "raman_active": false, "kinetic_energy": "Bi 79%"}, {"frequency_cm-1": 56, "symmetry": "Ag", "relative_intensity": null, "raman_active": true, "kinetic_energy": "Bi 89%"}, {"frequency_cm-1": 60, "symmetry": "Ag", "relative_intensity": null, "raman_active": true, "kinetic_energy": "Bi 78%"}, {"frequency_cm-1": 61, "symmetry": "Au", "relative_intensity": 1, "raman_active": false, "kinetic_energy": "Bi 87%"}, {"frequency_cm-1": 63, "symmetry": "Ag", "relative_intensity": null, "raman_active": true, "kinetic_energy": "Bi 77%"}, {"frequency_cm-1": 68, "symmetry": "Au", "relative_intensity": 0, "raman_active": false, "kinetic_energy": "Bi 77%, O 17%"}, {"frequency_cm-1": 70, "symmetry": "Au", "relative_intensity": 2, "raman_active": false, "kinetic_energy": "Bi 85%"}, {"frequency_cm-1": 70, "symmetry": "Ag", "relative_intensity": null, "raman_active": true, "kinetic_energy": "Bi 77%"}, {"frequency_cm-1": 73, "symmetry": "Au", "relative_intensity": 5, "raman_active": false, "kinetic_energy": "Bi 76%"}, {"frequency_cm-1": 73, "symmetry": "Ag", "relative_intensity": null, "raman_active": true, "kinetic_energy": "Bi 82%"}, {"frequency_cm-1": 76, "symmetry": "Ag", "relative_intensity": null, "raman_active": true, "kinetic_energy": "Bi 77%"}, {"frequency_cm-1": 78, "symmetry": "Ag", "relative_intensity": null, "raman_active": true, "kinetic_energy": "Bi 76%"}, {"frequency_cm-1": 78, "symmetry": "Au", "relative_intensity": 4, "raman_active": false, "kinetic_energy": "Bi 87%"}, {"frequency_cm-1": 82, "symmetry": "Ag", "relative_intensity": null, "raman_active": true, "kinetic_energy": "Bi 81%"}, {"frequency_cm-1": 84, "symmetry": "Au", "relative_intensity": 3, "raman_active": false, "kinetic_energy": "Bi 74%, O 17%"}, {"frequency_cm-1": 85, "symmetry": "Ag", "relative_intensity": null, "raman_active": true, "kinetic_energy": "Bi 82%"}, {"frequency_cm-1": 88, "symmetry": "Au", "relative_intensity": 4, "raman_active": false, "kinetic_energy": "Bi 64%, Ca 20%, O 15%"}, {"frequency_cm-1": 88, "symmetry": "Ag", "relative_intensity": null, "raman_active": true, "kinetic_energy": "Bi 77%, O 15%"}, {"frequency_cm-1": 92, "symmetry": "Au", "relative_intensity": 3, "raman_active": false, "kinetic_energy": "Bi 64%, O 20%, Ca 16%"}, {"frequency_cm-1": 95, "symmetry": "Ag", "relative_intensity": null, "raman_active": true, "kinetic_energy": "Bi 71%, O 18%"}, {"frequency_cm-1": 97, "symmetry": "Ag", "relative_intensity": null, "raman_active": true, "kinetic_energy": "Bi 82%"}, {"frequency_cm-1": 97, "symmetry": "Au", "relative_intensity": 9, "raman_active": false, "kinetic_energy": "Bi 70%, O 18%"}, {"frequency_cm-1": 103, "symmetry": "Au", "relative_intensity": 5, "raman_active": false, "kinetic_energy": "Bi 49%, O 28%, Ca 23%"}, {"frequency_cm-1": 103, "symmetry": "Ag", "relative_intensity": null, "raman_active": true, "kinetic_energy": "Bi 86%"}, {"frequency_cm-1": 104, "symmetry": "Au", "relative_intensity": 10, "raman_active": false, "kinetic_energy": "Bi 46%, O 29%, Ca 25%"}, {"frequency_cm-1": 107, "symmetry": "Au", "relative_intensity": 8, "raman_active": false, "kinetic_energy": "Bi 43%, Ca 38%, O 19%"}, {"frequency_cm-1": 110, "symmetry": "Ag", "relative_intensity": null, "raman_active": true, "kinetic_energy": "Ca 40%, Bi 39%, O 22%"}, {"frequency_cm-1": 113, "symmetry": "Ag", "relative_intensity": null, "raman_active": true, "kinetic_energy": "Bi 44%, Ca 38%, O 17%"}, {"frequency_cm-1": 113, "symmetry": "Au", "relative_intensity": 27, "raman_active": false, "kinetic_energy": "Bi 47%, O 30%, Ca 23%"}, {"frequency_cm-1": 115, "symmetry": "Ag", "relative_intensity": null, "raman_active": true, "kinetic_energy": "Bi 37%, Ca 33%, O 30%"}, {"frequency_cm-1": 117, "symmetry": "Au", "relative_intensity": 12, "raman_active": false, "kinetic_energy": "Bi 48%, O 29%, Ca 23%"}, {"frequency_cm-1": 119, "symmetry": "Au", "relative_intensity": 4, "raman_active": false, "kinetic_energy": "Bi 73%, Ca 18%"}, {"frequency_cm-1": 123, "symmetry": "Ag", "relative_intensity": null, "raman_active": true, "kinetic_energy": "Bi 67%, O 17%, Ca 16%"}, {"frequency_cm-1": 127, "symmetry": "Ag", "relative_intensity": null, "raman_active": true, "kinetic_energy": "Ca 34%, Bi 34%, O 33%"}, {"frequency_cm-1": 132, "symmetry": "Au", "relative_intensity": 7, "raman_active": false, "kinetic_energy": "Bi 67%, Ca 20%"}, {"frequency_cm-1": 134, "symmetry": "Ag", "relative_intensity": null, "raman_active": true, "kinetic_energy": "Bi 41%, Ca 33%, O 26%"}, {"frequency_cm-1": 134, "symmetry": "Au", "relative_intensity": 24, "raman_active": false, "kinetic_energy": "Ca 40%, O 38%, Bi 22%"}, {"frequency_cm-1": 141, "symmetry": "Ag", "relative_intensity": null, "raman_active": true, "kinetic_energy": "Bi 44%, O 35%, Ca 21%"}, {"frequency_cm-1": 141, "symmetry": "Au", "relative_intensity": 5, "raman_active": false, "kinetic_energy": "Ca 46%, O 34%, Bi 20%"}, {"frequency_cm-1": 147, "symmetry": "Au", "relative_intensity": 39, "raman_active": false, "kinetic_energy": "Ca 43%, O 41%, Bi 16%"}, {"frequency_cm-1": 150, "symmetry": "Ag", "relative_intensity": null, "raman_active": true, "kinetic_energy": "Ca 49%, O 42%"}, {"frequency_cm-1": 151, "symmetry": "Au", "relative_intensity": 3, "raman_active": false, "kinetic_energy": "Ca 48%, O 34%, Bi 18%"}, {"frequency_cm-1": 157, "symmetry": "Au", "relative_intensity": 13, "raman_active": false, "kinetic_energy": "Ca 48%, O 37%"}, {"frequency_cm-1": 159, "symmetry": "Ag", "relative_intensity": null, "raman_active": true, "kinetic_energy": "Ca 50%, O 35%, Bi 16%"}, {"frequency_cm-1": 162, "symmetry": "Au", "relative_intensity": 51, "raman_active": false, "kinetic_energy": "O 57%, Ca 30%"}, {"frequency_cm-1": 164, "symmetry": "Ag", "relative_intensity": null, "raman_active": true, "kinetic_energy": "O 51%, Ca 43%"}, {"frequency_cm-1": 170, "symmetry": "Au", "relative_intensity": 5, "raman_active": false, "kinetic_energy": "Ca 53%, O 37%"}, {"frequency_cm-1": 171, "symmetry": "Ag", "relative_intensity": null, "raman_active": true, "kinetic_energy": "O 53%, Ca 40%"}, {"frequency_cm-1": 178, "symmetry": "Ag", "relative_intensity": null, "raman_active": true, "kinetic_energy": "Ca 47%, O 47%"}, {"frequency_cm-1": 180, "symmetry": "Au", "relative_intensity": 23, "raman_active": false, "kinetic_energy": "Ca 48%, O 45%"}, {"frequency_cm-1": 188, "symmetry": "Ag", "relative_intensity": null, "raman_active": true, "kinetic_energy": "O 53%, Ca 41%"}, {"frequency_cm-1": 190, "symmetry": "Au", "relative_intensity": 17, "raman_active": false, "kinetic_energy": "O 66%, Ca 28%"}, {"frequency_cm-1": 195, "symmetry": "Ag", "relative_intensity": null, "raman_active": true, "kinetic_energy": "Ca 50%, O 46%"}, {"frequency_cm-1": 199, "symmetry": "Au", "relative_intensity": 7, "raman_active": false, "kinetic_energy": "Ca 52%, O 41%"}, {"frequency_cm-1": 199, "symmetry": "Ag", "relative_intensity": null, "raman_active": true, "kinetic_energy": "O 69%, Ca 27%"}, {"frequency_cm-1": 201, "symmetry": "Ag", "relative_intensity": null, "raman_active": true, "kinetic_energy": "O 61%, Ca 33%"}, {"frequency_cm-1": 204, "symmetry": "Au", "relative_intensity": 16, "raman_active": false, "kinetic_energy": "O 52%, Ca 44%"}, {"frequency_cm-1": 206, "symmetry": "Au", "relative_intensity": 1, "raman_active": false, "kinetic_energy": "O 46%, Ca 45%"}, {"frequency_cm-1": 208, "symmetry": "Ag", "relative_intensity": null, "raman_active": true, "kinetic_energy": "O 52%, Ca 42%"}, {"frequency_cm-1": 211, "symmetry": "Au", "relative_intensity": 20, "raman_active": false, "kinetic_energy": "O 55%, Ca 41%"}, {"frequency_cm-1": 212, "symmetry": "Ag", "relative_intensity": null, "raman_active": true, "kinetic_energy": "Ca 58%, O 37%"}, {"frequency_cm-1": 215, "symmetry": "Ag", "relative_intensity": null, "raman_active": true, "kinetic_energy": "O 68%, Ca 28%"}, {"frequency_cm-1": 219, "symmetry": "Au", "relative_intensity": 20, "raman_active": false, "kinetic_energy": "O 56%, Ca 37%"}, {"frequency_cm-1": 219, "symmetry": "Ag", "relative_intensity": null, "raman_active": true, "kinetic_energy": "Ca 50%, O 44%"}, {"frequency_cm-1": 223, "symmetry": "Ag", "relative_intensity": null, "raman_active": true, "kinetic_energy": "Ca 59%, O 38%"}, {"frequency_cm-1": 223, "symmetry": "Au", "relative_intensity": 30, "raman_active": false, "kinetic_energy": "O 57%, Ca 39%"}, {"frequency_cm-1": 231, "symmetry": "Au", "relative_intensity": 11, "raman_active": false, "kinetic_energy": "O 53%, Ca 43%"}, {"frequency_cm-1": 232, "symmetry": "Ag", "relative_intensity": null, "raman_active": true, "kinetic_energy": "Ca 60%, O 35%"}, {"frequency_cm-1": 233, "symmetry": "Au", "relative_intensity": 5, "raman_active": false, "kinetic_energy": "Ca 54%, O 38%"}, {"frequency_cm-1": 235, "symmetry": "Ag", "relative_intensity": null, "raman_active": true, "kinetic_energy": "O 64%, Ca 34%"}, {"frequency_cm-1": 238, "symmetry": "Au", "relative_intensity": 4, "raman_active": false, "kinetic_energy": "Ca 54%, O 43%"}, {"frequency_cm-1": 244, "symmetry": "Au", "relative_intensity": 14, "raman_active": false, "kinetic_energy": "O 58%, Ca 39%"}, {"frequency_cm-1": 245, "symmetry": "Ag", "relative_intensity": null, "raman_active": true, "kinetic_energy": "Ca 61%, O 35%"}, {"frequency_cm-1": 245, "symmetry": "Ag", "relative_intensity": null, "raman_active": true, "kinetic_energy": "Ca 63%, O 34%"}, {"frequency_cm-1": 249, "symmetry": "Au", "relative_intensity": 9, "raman_active": false, "kinetic_energy": "O 57%, Ca 37%"}, {"frequency_cm-1": 251, "symmetry": "Ag", "relative_intensity": null, "raman_active": true, "kinetic_energy": "Ca 49%, O 48%"}, {"frequency_cm-1": 252, "symmetry": "Au", "relative_intensity": 13, "raman_active": false, "kinetic_energy": "O 54%, Ca 40%"}, {"frequency_cm-1": 255, "symmetry": "Ag", "relative_intensity": null, "raman_active": true, "kinetic_energy": "Ca 70%, O 24%"}, {"frequency_cm-1": 259, "symmetry": "Au", "relative_intensity": 4, "raman_active": false, "kinetic_energy": "O 49%, Ca 46%"}, {"frequency_cm-1": 260, "symmetry": "Ag", "relative_intensity": null, "raman_active": true, "kinetic_energy": "Ca 67%, O 28%"}, {"frequency_cm-1": 264, "symmetry": "Au", "relative_intensity": 15, "raman_active": false, "kinetic_energy": "Ca 48%, O 48%"}, {"frequency_cm-1": 264, "symmetry": "Ag", "relative_intensity": null, "raman_active": true, "kinetic_energy": "O 74%, Ca 23%"}, {"frequency_cm-1": 267, "symmetry": "Au", "relative_intensity": 10, "raman_active": false, "kinetic_energy": "O 62%, Ca 34%"}, {"frequency_cm-1": 270, "symmetry": "Ag", "relative_intensity": null, "raman_active": true, "kinetic_energy": "O 63%, Ca 35%"}, {"frequency_cm-1": 273, "symmetry": "Ag", "relative_intensity": null, "raman_active": true, "kinetic_energy": "Ca 54%, O 41%"}, {"frequency_cm-1": 274, "symmetry": "Au", "relative_intensity": 5, "raman_active": false, "kinetic_energy": "O 57%, Ca 39%"}, {"frequency_cm-1": 277, "symmetry": "Au", "relative_intensity": 30, "raman_active": false, "kinetic_energy": "Ca 71%, O 24%"}, {"frequency_cm-1": 281, "symmetry": "Au", "relative_intensity": 6, "raman_active": false, "kinetic_energy": "Ca 50%, O 46%"}, {"frequency_cm-1": 283, "symmetry": "Ag", "relative_intensity": null, "raman_active": true, "kinetic_energy": "Ca 58%, O 39%"}, {"frequency_cm-1": 288, "symmetry": "Ag", "relative_intensity": null, "raman_active": true, "kinetic_energy": "O 64%, Ca 32%"}, {"frequency_cm-1": 291, "symmetry": "Au", "relative_intensity": 35, "raman_active": false, "kinetic_energy": "O 63%, Ca 34%"}, {"frequency_cm-1": 296, "symmetry": "Ag", "relative_intensity": null, "raman_active": true, "kinetic_energy": "O 55%, Ca 40%"}, {"frequency_cm-1": 301, "symmetry": "Au", "relative_intensity": 5, "raman_active": false, "kinetic_energy": "O 51%, Ca 45%"}, {"frequency_cm-1": 307, "symmetry": "Ag", "relative_intensity": null, "raman_active": true, "kinetic_energy": "O 55%, Ca 43%"}, {"frequency_cm-1": 311, "symmetry": "Au", "relative_intensity": 6, "raman_active": false, "kinetic_energy": "O 85%"}, {"frequency_cm-1": 314, "symmetry": "Ag", "relative_intensity": null, "raman_active": true, "kinetic_energy": "O 91%"}, {"frequency_cm-1": 320, "symmetry": "Au", "relative_intensity": 33, "raman_active": false, "kinetic_energy": "O 68%, Ca 29%"}, {"frequency_cm-1": 320, "symmetry": "Ag", "relative_intensity": null, "raman_active": true, "kinetic_energy": "O 82%, Ca 17%"}, {"frequency_cm-1": 325, "symmetry": "Ag", "relative_intensity": null, "raman_active": true, "kinetic_energy": "O 80%, Ca 18%"}, {"frequency_cm-1": 330, "symmetry": "Ag", "relative_intensity": null, "raman_active": true, "kinetic_energy": "O 85%"}, {"frequency_cm-1": 330, "symmetry": "Au", "relative_intensity": 18, "raman_active": false, "kinetic_energy": "O 81%, Ca 18%"}, {"frequency_cm-1": 333, "symmetry": "Au", "relative_intensity": 53, "raman_active": false, "kinetic_energy": "O 85%"}, {"frequency_cm-1": 342, "symmetry": "Au", "relative_intensity": 50, "raman_active": false, "kinetic_energy": "O 82%"}, {"frequency_cm-1": 346, "symmetry": "Ag", "relative_intensity": null, "raman_active": true, "kinetic_energy": "O 84%"}, {"frequency_cm-1": 351, "symmetry": "Ag", "relative_intensity": null, "raman_active": true, "kinetic_energy": "O 93%"}, {"frequency_cm-1": 352, "symmetry": "Au", "relative_intensity": 34, "raman_active": false, "kinetic_energy": "O 89%"}, {"frequency_cm-1": 360, "symmetry": "Au", "relative_intensity": 15, "raman_active": false, "kinetic_energy": "O 90%"}, {"frequency_cm-1": 361, "symmetry": "Au", "relative_intensity": 27, "raman_active": false, "kinetic_energy": "O 90%"}, {"frequency_cm-1": 362, "symmetry": "Ag", "relative_intensity": null, "raman_active": true, "kinetic_energy": "O 93%"}, {"frequency_cm-1": 367, "symmetry": "Ag", "relative_intensity": null, "raman_active": true, "kinetic_energy": "O 92%"}, {"frequency_cm-1": 376, "symmetry": "Ag", "relative_intensity": null, "raman_active": true, "kinetic_energy": "O 89%"}, {"frequency_cm-1": 376, "symmetry": "Au", "relative_intensity": 29, "raman_active": false, "kinetic_energy": "O 90%"}, {"frequency_cm-1": 382, "symmetry": "Ag", "relative_intensity": null, "raman_active": true, "kinetic_energy": "O 90%"}, {"frequency_cm-1": 384, "symmetry": "Au", "relative_intensity": 6, "raman_active": false, "kinetic_energy": "O 86%"}, {"frequency_cm-1": 396, "symmetry": "Au", "relative_intensity": 34, "raman_active": false, "kinetic_energy": "O 89%"}, {"frequency_cm-1": 403, "symmetry": "Ag", "relative_intensity": null, "raman_active": true, "kinetic_energy": "O 93%"}, {"frequency_cm-1": 405, "symmetry": "Au", "relative_intensity": 4, "raman_active": false, "kinetic_energy": "O 93%", "motion": "stretches Bi–O"}, {"frequency_cm-1": 414, "symmetry": "Ag", "relative_intensity": null, "raman_active": true, "kinetic_energy": "O 93%"}, {"frequency_cm-1": 416, "symmetry": "Au", "relative_intensity": 26, "raman_active": false, "kinetic_energy": "O 94%", "motion": "stretches Bi–O"}, {"frequency_cm-1": 422, "symmetry": "Ag", "relative_intensity": null, "raman_active": true, "kinetic_energy": "O 91%", "motion": "stretches Bi–O"}, {"frequency_cm-1": 430, "symmetry": "Au", "relative_intensity": 18, "raman_active": false, "kinetic_energy": "O 94%", "motion": "stretches Bi–O"}, {"frequency_cm-1": 436, "symmetry": "Ag", "relative_intensity": null, "raman_active": true, "kinetic_energy": "O 93%"}, {"frequency_cm-1": 437, "symmetry": "Au", "relative_intensity": 30, "raman_active": false, "kinetic_energy": "O 93%"}, {"frequency_cm-1": 439, "symmetry": "Ag", "relative_intensity": null, "raman_active": true, "kinetic_energy": "O 92%", "motion": "stretches Bi–O"}, {"frequency_cm-1": 454, "symmetry": "Ag", "relative_intensity": null, "raman_active": true, "kinetic_energy": "O 94%", "motion": "stretches Bi–O"}, {"frequency_cm-1": 464, "symmetry": "Au", "relative_intensity": 53, "raman_active": false, "kinetic_energy": "O 96%", "motion": "stretches Bi–O"}, {"frequency_cm-1": 473, "symmetry": "Ag", "relative_intensity": null, "raman_active": true, "kinetic_energy": "O 95%", "motion": "stretches Bi–O"}, {"frequency_cm-1": 475, "symmetry": "Au", "relative_intensity": 10, "raman_active": false, "kinetic_energy": "O 96%", "motion": "stretches Bi–O"}, {"frequency_cm-1": 494, "symmetry": "Au", "relative_intensity": 100, "raman_active": false, "kinetic_energy": "O 94%", "motion": "stretches Bi–O"}, {"frequency_cm-1": 495, "symmetry": "Ag", "relative_intensity": null, "raman_active": true, "kinetic_energy": "O 96%", "motion": "stretches Bi–O"}, {"frequency_cm-1": 505, "symmetry": "Ag", "relative_intensity": null, "raman_active": true, "kinetic_energy": "O 95%", "motion": "stretches Bi–O"}, {"frequency_cm-1": 509, "symmetry": "Au", "relative_intensity": 46, "raman_active": false, "kinetic_energy": "O 94%", "motion": "stretches Bi–O"}, {"frequency_cm-1": 518, "symmetry": "Au", "relative_intensity": 10, "raman_active": false, "kinetic_energy": "O 94%", "motion": "stretches Bi–O"}, {"frequency_cm-1": 525, "symmetry": "Ag", "relative_intensity": null, "raman_active": true, "kinetic_energy": "O 94%", "motion": "stretches Bi–O"}, {"frequency_cm-1": 532, "symmetry": "Ag", "relative_intensity": null, "raman_active": true, "kinetic_energy": "O 93%", "motion": "stretches Bi–O"}, {"frequency_cm-1": 537, "symmetry": "Au", "relative_intensity": 19, "raman_active": false, "kinetic_energy": "O 95%", "motion": "stretches Bi–O"}, {"frequency_cm-1": 552, "symmetry": "Ag", "relative_intensity": null, "raman_active": true, "kinetic_energy": "O 94%", "motion": "stretches Bi–O"}, {"frequency_cm-1": 555, "symmetry": "Au", "relative_intensity": 39, "raman_active": false, "kinetic_energy": "O 94%", "motion": "stretches Bi–O"}, {"frequency_cm-1": 556, "symmetry": "Ag", "relative_intensity": null, "raman_active": true, "kinetic_energy": "O 96%", "motion": "stretches Bi–O"}, {"frequency_cm-1": 561, "symmetry": "Au", "relative_intensity": 23, "raman_active": false, "kinetic_energy": "O 95%", "motion": "stretches Bi–O"}, {"frequency_cm-1": 566, "symmetry": "Au", "relative_intensity": 27, "raman_active": false, "kinetic_energy": "O 95%", "motion": "stretches Bi–O"}, {"frequency_cm-1": 568, "symmetry": "Ag", "relative_intensity": null, "raman_active": true, "kinetic_energy": "O 94%", "motion": "stretches Bi–O"}, {"frequency_cm-1": 575, "symmetry": "Au", "relative_intensity": 26, "raman_active": false, "kinetic_energy": "O 96%", "motion": "stretches Bi–O"}, {"frequency_cm-1": 579, "symmetry": "Au", "relative_intensity": 16, "raman_active": false, "kinetic_energy": "O 94%", "motion": "stretches Bi–O"}, {"frequency_cm-1": 584, "symmetry": "Ag", "relative_intensity": null, "raman_active": true, "kinetic_energy": "O 94%", "motion": "stretches Bi–O"}, {"frequency_cm-1": 589, "symmetry": "Ag", "relative_intensity": null, "raman_active": true, "kinetic_energy": "O 95%", "motion": "stretches Bi–O"}, {"frequency_cm-1": 592, "symmetry": "Au", "relative_intensity": 40, "raman_active": false, "kinetic_energy": "O 95%", "motion": "stretches Bi–O"}, {"frequency_cm-1": 606, "symmetry": "Ag", "relative_intensity": null, "raman_active": true, "kinetic_energy": "O 95%", "motion": "stretches Bi–O"}, {"frequency_cm-1": 607, "symmetry": "Au", "relative_intensity": 36, "raman_active": false, "kinetic_energy": "O 96%", "motion": "stretches Bi–O"}, {"frequency_cm-1": 618, "symmetry": "Au", "relative_intensity": 17, "raman_active": false, "kinetic_energy": "O 96%", "motion": "stretches Bi–O"}, {"frequency_cm-1": 621, "symmetry": "Ag", "relative_intensity": null, "raman_active": true, "kinetic_energy": "O 96%", "motion": "stretches Bi–O"}, {"frequency_cm-1": 628, "symmetry": "Ag", "relative_intensity": null, "raman_active": true, "kinetic_energy": "O 95%", "motion": "stretches Bi–O"}, {"frequency_cm-1": 630, "symmetry": "Ag", "relative_intensity": null, "raman_active": true, "kinetic_energy": "O 95%", "motion": "stretches Bi–O"}, {"frequency_cm-1": 640, "symmetry": "Au", "relative_intensity": 16, "raman_active": false, "kinetic_energy": "O 95%", "motion": "stretches Bi–O"}]}, "ground_state": {"method": "r²SCAN", "program": "dft", "energy_above_hull_meV_per_atom": 7, "magnetic_order": "none"}, "notes_on_the_results": {"notes": ["The Born charges, as means over directions and each element's atoms, are 2.54 for Ca, 3.31 for Bi and −2.34 for O. A line's dipole needn't follow from the mean Born charges, since their principal values run from 1.91 to 3.21 for Ca, from 1.83 to 5.15 for Bi and from −4.61 to −1.29 for O.", "The remaining notes are on the crystal's structure and ground state.", "Learned potentials relaxed some other structures of this formula and put them higher, and DFT didn't calculate them, so one may still be lower.", "Without spin–orbit coupling, a wide gap in r²SCAN of an oxide of Bi is typically within about 10% of the measured edge of absorption."]}, "run_times": {"this_property": ["r²SCAN DFPT Γ-point phonons, permittivity and Born charges with their ground state (54 atoms, 18 k-points, further k-points of its own for the field's response): 8.4 min on 16 vCPUs (AMD EPYC)."]}}